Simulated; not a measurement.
{"series": "RuF2*, on the clean faces of conductors", "what_changes": "the face", "about": "These values are gathered from the members' own records, and the series may have further members that aren't given here. A pair of members is compared in the methods that have both. The methods disagree on it if two put it in opposite orders, each by more than any stated margin, and it's otherwise too close to tell if one is within that margin. Signs are counted likewise. A percentage is null where the mean size is within the margin. Agreement between methods doesn't show that they're right.", "quantities": [{"quantity": "the energy of Ru(solid) + 2 HF(g) → RuF2* + H2(g), in eV", "methods_and_checks": ["Plane-wave PAW DFT. rev-vdW-DF2 made the structures and vibrations, from starts that learned potentials proposed, and r²SCAN+rVV10, optB88-vdW and RPBE are single points on those structures. optB88-vdW is close kin to rev-vdW-DF2, so their agreement shows little, and RPBE has no dispersion, so it binds large fragments too weakly. A star marks what is adsorbed. Each fragment is alone in its cell on a clean face, where a film that grows is crowded and rough. Energies are electronic, with no zero-point energy unless they say so. Against 9 binding energies of H, O and small molecules on Ru, Rh and Ir, derived from measurements, the mean absolute error was 0.33 eV (29% of the mean size) in rev-vdW-DF2, 0.49 (43%) in r²SCAN+rVV10, 0.33 (29%) in optB88-vdW and 0.29 (25%) in RPBE. In rev-vdW-DF2, all of them were too strong. RPBE's error is mostly that of NH₃ and two alkanes, which it binds too weakly or not at all. In rev-vdW-DF2, 7 differences between them of over 0.2 eV (0.61 on average) were 25% off, and 100% had the right sign. So rev-vdW-DF2 missed our pass mark (0.2 eV and 25%, with differences under 50% off and 85% right in sign). Trends between faces are barely tested. No measured case had a halogen, a precursor or a large ligand, or was on Mo or a compound. In all 26 whole reactions that were checked against tabulated enthalpies (of metal halides, carbonyls and RuO₄), all four methods put the way from the gaseous precursor to the film too far uphill, by a mean 1.6 to 1.9 eV a molecule (47% to 57% of the mean size). Their spread doesn't show this error, and how it's shared among the steps is unknown."], "members": [{"member": "CsCl-type RuSi(110)", "rev-vdW-DF2": 0.86, "r²SCAN+rVV10": 0.57, "optB88-vdW": 0.62, "RPBE": 1.26}, {"member": "Ru(0001)", "rev-vdW-DF2": 0.27, "r²SCAN+rVV10": 0.04, "optB88-vdW": 0.07, "RPBE": 0.59}, {"member": "RuAl(100)", "rev-vdW-DF2": -1.36, "r²SCAN+rVV10": -1.49, "optB88-vdW": -1.73, "RPBE": -1.22}, {"member": "RuAl(110)", "rev-vdW-DF2": -0.31, "r²SCAN+rVV10": -0.47, "optB88-vdW": -0.58, "RPBE": 0.17}], "agreement": {"margin": 0.05, "all methods but RPBE": {"on_each_member's_sign": {"agree": 3, "disagree": 0, "too_close_to_tell": 1}, "on_each_pair's_order": {"agree": 6, "disagree": 0}}, "all methods": {"on_each_member's_sign": {"agree": 2, "disagree": 1, "too_close_to_tell": 1}, "on_each_pair's_order": {"agree": 6, "disagree": 0}}, "r²SCAN+rVV10 against rev-vdW-DF2": {"on_each_member's_sign": {"agree": 3, "disagree": 0, "too_close_to_tell": 1}, "on_each_pair's_order": {"agree": 6, "disagree": 0}, "mean_difference": -0.202, "mean_absolute_difference_as_percent_of_the_mean_size": 28.9, "mean_absolute_difference_in_changes_between_members_as_percent_of_their_mean_size": 7.6}, "optB88-vdW against rev-vdW-DF2": {"on_each_member's_sign": {"agree": 4, "disagree": 0}, "on_each_pair's_order": {"agree": 6, "disagree": 0}, "mean_difference": -0.27, "mean_absolute_difference_as_percent_of_the_mean_size": 38.6, "mean_absolute_difference_in_changes_between_members_as_percent_of_their_mean_size": 7.5}, "RPBE against rev-vdW-DF2": {"on_each_member's_sign": {"agree": 3, "disagree": 1}, "on_each_pair's_order": {"agree": 6, "disagree": 0}, "mean_difference": 0.335, "mean_absolute_difference_as_percent_of_the_mean_size": 47.9, "mean_absolute_difference_in_changes_between_members_as_percent_of_their_mean_size": 15.2}}}]}